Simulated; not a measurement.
{"title": "The residual resistivity of Al3Sc (L12) with H between the sites (begun at the place that a DFT search chose), 2.9 for each 100 of all its sites", "composition, at.%": {"Sc": 24.3, "Al": 72.9, "H": 2.8}, "the perfect crystal": "Al3Sc (L12), Pm-3m (221)", "series": ["The residual resistivity of Al3Sc (L12) with H between the sites (begun at the place that a DFT search chose)", "The residual resistivity of Al3Sc (L12) with defects, about 3 for each 100 of all the crystal's sites", "The residual resistivity of conductors with H between the sites, about 3 for each 100 of all the crystal's sites"], "method": "The Kubo–Greenwood formula, summed by our own script on the levels and velocities of plane-wave PAW DFT in VASP 6.6.1, in r²SCAN, PBEsol and LDA, all on structures that PBEsol relaxed at 400 eV on 2×2×2 k-points. Each method has one self-consistent run on each cell, on 8 other inequivalent k-points, at 400 eV, with a Gaussian smearing of 0.1 eV and the PBE PAW datasets H, Al and Sc_sv. The runs have no spin, and no moments were tried. A periodic cell conducts perfectly by itself, so each one's conductivity, as a mean over directions, was summed with an added scattering rate η of 0.1 to 0.5 eV (a Lorentzian's half width), and fitted to 1/(ρ + aη) + cη. The result is the cells' mean ρ, and the extrapolation is our own. The atoms are at rest, so it leaves out phonons, as well as grain boundaries, surfaces, spin–orbit coupling and localisation beyond the cell.", "structures found by": "Three supercells of different shapes each had 52 Sc and 156 Al sites. In each, 6 H atoms were put at random, but at least 2.1 Å apart, on images of one place. That place is the lowest that our other runs' first search by DFT found for a lone one, as the learned potential PET-MAD then relaxed it. The potential's own search chose another. Each cell was shaken and relaxed on PET-MAD, and PBEsol then relaxed its atoms and its cell. The disorder is frozen in, and wasn't annealed. We didn't calculate whether the crystal would hold so much, or would hold it in this form, so a real film may instead have other defects, clusters or a second phase.", "our tests": "We compared about 680 of our results with about 3 defects for each 100 sites, in PBEsol, with the dilute limit by another method and program, which they needn't match exactly. In hosts with ample carriers, about 530 defects with no spin gave a median of 0.99 times that limit, with four fifths between 0.78 and 1.22 times, and all between 0.3 and 2.5. Another 70 weak scatterers, whose limit is under 5 µΩ·cm, gave 0.8 to 2.3 times, and 34 that were run with spin 0.2 to 1.9. In semimetals and other hosts with few carriers, 46 gave 0.1 to 3.3 times. That leaves out the cases that we call unresolved and ten whose guests lay in another place, and no larger amount was compared. The functionals share these errors, so their spread is no bound on them.", "lab check": "This method narrowly passed its lab check on crystals. r²SCAN (or PBEsol, for three with moments) was off by a factor of 1.32 on average, where our limit for passing is 1.35, against the measured residual resistivities of 21 crystals with 2 to 26% of vacancies or solutes. It gave 0.6 to 1.3 times the measured value, but 3.5 times for one nitride whose perfect crystal is unstable. It put in the right order all ten pairs that differ only in amount, and whose measured values differ by over 20%. None had interstitials or exchanged atoms, and none was of NiAl, TiN, Ru, Mo, Rh or Ir.", "doubts": ["Some of these results are doubtful; see the notes after them."], "results": {"r²SCAN": {"the residual resistivity, in µΩ·cm": 5.5, "the same from each cell alone, µΩ·cm": [6.8, 5.1, 4.5], "the same from η of 0.2 to 0.6 eV, µΩ·cm": 7.0, "the same for the perfect crystal, which should give zero, µΩ·cm": 0.2, "states at the Fermi level, per eV and atom": 0.3, "the perfect crystal's states there": 0.29}, "PBEsol": {"the residual resistivity, in µΩ·cm": 5.6, "the same from each cell alone, µΩ·cm": [6.8, 5.3, 4.7], "the same from η of 0.2 to 0.6 eV, µΩ·cm": 7.3, "the same for the perfect crystal, which should give zero, µΩ·cm": 0.3, "states at the Fermi level, per eV and atom": 0.34, "the perfect crystal's states there": 0.31}, "LDA": {"the residual resistivity, in µΩ·cm": 5.6, "the same from each cell alone, µΩ·cm": [6.8, 5.4, 4.6], "the same from η of 0.2 to 0.6 eV, µΩ·cm": 7.3, "the same for the perfect crystal, which should give zero, µΩ·cm": 0.3, "states at the Fermi level, per eV and atom": 0.34, "the perfect crystal's states there": 0.31}}, "the methods' range, as % of their mean": 2, "the resistivity over the number of defects for each 100 of all the sites, µΩ·cm": {"r²SCAN": 1.9, "PBEsol": 1.9, "LDA": 1.9}, "each element's rough share of the states at the Fermi level within the atoms' spheres, in r²SCAN, %": {"Sc": 70, "Al": 29, "H": 0}, "cells with as many guests that began elsewhere (each has its own random arrangements)": {"begun at the place that a learned potential chose": {"r²SCAN": {"their mean energy over these cells', eV for each guest": -0.01, "the residual resistivity, in µΩ·cm": 10.6}, "PBEsol": {"their mean energy over these cells', eV for each guest": 0.05, "the residual resistivity, in µΩ·cm": 10.4}, "LDA": {"their mean energy over these cells', eV for each guest": 0.07, "the residual resistivity, in µΩ·cm": 10.2}}}, "the relaxed cells, in PBEsol": {"density, g/cm³": 3.08, "the perfect crystal's density, g/cm³": 3.09, "swelling over the perfect crystal with as many sites, % by volume (unsure by 0.5 points or more)": 0.1, "a guest's mean number of host atoms within 1.25 times its distance from the second nearest": {"Al": 2.0, "Sc": 2.0}, "the largest principal strain of any cell against the perfect crystal, at equal volumes, % (unsure by up to 2 points)": 0.2, "rms move of the atoms from their sites, Å": 0.04, "shortest and typical distance from an atom of the first element to the nearest of the second, Å": {"H–H": [2.47, 5.58], "H–Sc": [2.03, 2.04], "H–Al": [1.84, 1.86], "Sc–Sc": [3.95, 4.06], "Sc–Al": [2.75, 2.85], "Al–Al": [2.77, 2.86]}}, "the first cell": {"vectors, Å": [[-0.001, 8.151, -12.248], [0.0, 12.224, 8.164], [16.29, 0.0, 0.001]], "atoms, Å": [["H", 2.03, 12.56, 0.36], ["H", 4.41, 10.18, 4.42], ["H", 14.25, 16.64, -3.74], ["H", 8.45, 10.2, -3.77], ["H", 8.48, 6.11, 3.76], ["H", 15.98, 6.11, -3.77], ["Al", 0.0, 10.19, -10.2], ["Al", 2.04, 8.15, -10.2], ["Al", 2.04, 2.04, 0.01], ["Al", 0.04, 6.11, -1.93], ["Al", 2.04, 4.08, -2.03], ["Al", 2.1, 6.12, -4.09], ["Al", 0.0, 6.11, 2.05], ["Al", 2.04, 4.08, 2.05], ["Al", 2.05, 6.11, 0.03], ["Al", 16.29, 10.18, -6.12], ["Al", 2.04, 8.15, -6.12], ["Al", 2.04, 10.19, -8.16], ["Al", 16.29, 10.19, -2.03], ["Al", 2.04, 8.15, -2.04], ["Al", 2.03, 10.18, -4.08], ["Al", 0.0, 10.19, 2.05], ["Al", 2.04, 8.15, 2.06], ["Al", 2.03, 10.13, -0.01], ["Al", 16.28, 10.19, 6.13], ["Al", 2.02, 16.3, -6.1], ["Al", 1.98, 10.17, 4.11], ["Al", 16.29, 14.26, -6.12], ["Al", 2.03, 12.23, -6.12], ["Al", 2.04, 14.27, -8.15], ["Al", 0.0, 14.26, -2.03], ["Al", 2.03, 12.21, -2.09], ["Al", 2.03, 14.27, -4.07], ["Al", 16.29, 14.28, 2.07], ["Al", 2.04, 12.19, 2.17], ["Al", 2.04, 14.38, -0.03], ["Al", 16.28, 2.05, -2.04], ["Al", 2.03, 12.23, 6.13], ["Al", 2.04, 14.28, 4.1], ["Al", 16.28, 18.36, -2.02], ["Al", 2.03, 16.33, -2.05], ["Al", 2.02, 18.34, -4.06], ["Al", 0.01, 6.12, -6.18], ["Al", 2.04, 4.08, -6.1], ["Al", 2.04, 6.12, -8.16], ["Al", 4.07, 10.19, -10.2], ["Al", 6.12, 8.16, -10.2], ["Al", 6.12, 2.04, 0.0], ["Al", 4.07, 6.11, -2.04], ["Al", 6.11, 4.08, -2.04], ["Al", 6.12, 6.13, -4.08], ["Al", 4.08, 6.12, 2.05], ["Al", 6.11, 4.08, 2.04], ["Al", 6.1, 6.11, -0.02], ["Al", 4.07, 10.19, -6.12], ["Al", 6.11, 8.16, -6.12], ["Al", 6.12, 10.2, -8.17], ["Al", 4.07, 10.19, -2.03], ["Al", 6.1, 8.16, -2.04], ["Al", 6.05, 10.2, -4.09], ["Al", 4.05, 10.18, 2.0], ["Al", 6.11, 8.15, 2.04], ["Al", 6.1, 10.2, 0.03], ["Al", 4.03, 10.18, 6.25], ["Al", 6.13, 16.29, -6.1], ["Al", 6.24, 10.17, 4.04], ["Al", 4.07, 14.26, -6.12], ["Al", 6.11, 12.23, -6.12], ["Al", 6.06, 14.26, -8.14], ["Al", 4.06, 14.27, -2.04], ["Al", 6.1, 12.23, -2.03], ["Al", 6.12, 14.26, -4.07], ["Al", 4.08, 14.27, 2.07], ["Al", 6.11, 12.22, 2.04], ["Al", 6.11, 14.27, 0.01], ["Al", 4.08, 2.04, -2.04], ["Al", 6.13, 12.21, 6.14], ["Al", 6.11, 14.26, 4.09], ["Al", 4.08, 18.34, -2.04], ["Al", 6.11, 16.3, -2.04], ["Al", 6.13, 18.34, -4.07], ["Al", 4.08, 6.12, -6.12], ["Al", 6.11, 4.08, -6.12], ["Al", 6.11, 6.12, -8.16], ["Al", 8.15, 10.19, -10.21], ["Al", 10.18, 8.16, -10.21], ["Al", 10.18, 2.04, 0.0], ["Al", 8.15, 6.12, -2.05], ["Al", 10.18, 4.08, -2.04], ["Al", 10.18, 6.12, -4.08], ["Al", 8.11, 6.11, 1.93], ["Al", 10.2, 4.07, 2.03], ["Al", 10.2, 6.11, -0.01], ["Al", 8.14, 10.2, -6.19], ["Al", 10.18, 8.17, -6.13], ["Al", 10.18, 10.2, -8.17], ["Al", 8.1, 10.2, -1.93], ["Al", 10.2, 8.16, -2.03], ["Al", 10.29, 10.2, -4.12], ["Al", 8.18, 10.19, 2.03], ["Al", 10.2, 8.15, 2.03], ["Al", 10.2, 10.19, 0.01], ["Al", 8.17, 10.17, 6.14], ["Al", 10.2, 16.29, -6.11], ["Al", 10.18, 10.19, 4.08], ["Al", 8.15, 14.26, -6.05], ["Al", 10.19, 12.23, -6.12], ["Al", 10.3, 14.26, -8.12], ["Al", 8.15, 14.26, -2.04], ["Al", 10.2, 12.23, -2.02], ["Al", 10.2, 14.26, -4.07], ["Al", 8.14, 14.27, 2.04], ["Al", 10.18, 12.23, 2.04], ["Al", 10.18, 14.26, 0.0], ["Al", 8.14, 2.03, -2.04], ["Al", 10.18, 12.22, 6.12], ["Al", 10.18, 14.27, 4.08], ["Al", 8.15, 18.34, -2.04], ["Al", 10.18, 16.3, -2.04], ["Al", 10.19, 18.34, -4.08], ["Al", 8.15, 6.13, -6.12], ["Al", 10.17, 4.08, -6.12], ["Al", 10.18, 6.12, -8.17], ["Al", 12.21, 10.19, -10.21], ["Al", 14.25, 8.16, -10.19], ["Al", 14.25, 2.04, 0.0], ["Al", 12.21, 6.11, -2.03], ["Al", 14.24, 4.08, -2.03], ["Al", 14.14, 6.11, -4.12], ["Al", 12.23, 6.11, 2.03], ["Al", 14.26, 4.07, 2.04], ["Al", 14.25, 6.11, 0.01], ["Al", 12.24, 10.19, -6.14], ["Al", 14.25, 8.15, -6.12], ["Al", 14.26, 10.19, -8.17], ["Al", 12.24, 10.19, -2.02], ["Al", 14.25, 8.15, -2.02], ["Al", 14.26, 10.18, -4.07], ["Al", 12.23, 10.19, 2.05], ["Al", 14.26, 8.15, 2.05], ["Al", 14.27, 10.19, 0.01], ["Al", 12.22, 10.19, 6.12], ["Al", 14.25, 16.29, -6.17], ["Al", 14.25, 10.2, 4.09], ["Al", 12.25, 14.26, -6.1], ["Al", 14.26, 12.22, -6.12], ["Al", 14.26, 14.26, -8.17], ["Al", 12.23, 14.26, -2.03], ["Al", 14.27, 12.23, -2.02], ["Al", 14.26, 14.21, -4.08], ["Al", 12.21, 14.26, 2.04], ["Al", 14.26, 12.23, 2.05], ["Al", 14.26, 14.25, 0.04], ["Al", 12.21, 2.04, -2.04], ["Al", 14.25, 12.26, 6.11], ["Al", 14.25, 14.27, 4.08], ["Al", 12.21, 18.36, -2.03], ["Al", 14.25, 16.26, -1.92], ["Al", 14.25, 18.46, -4.13], ["Al", 12.19, 6.12, -6.14], ["Al", 14.25, 4.08, -6.12], ["Al", 14.24, 6.13, -8.16], ["Sc", 16.29, 0.01, 0.01], ["Sc", 16.28, 4.13, -4.07], ["Sc", 0.0, 4.07, 0.0], ["Sc", 0.0, 8.16, -8.16], ["Sc", 16.28, 8.1, -4.07], ["Sc", 0.0, 8.15, 0.01], ["Sc", 16.29, 8.14, 4.09], ["Sc", 0.0, 12.22, -8.16], ["Sc", 0.0, 12.22, -4.08], ["Sc", 0.05, 12.24, 0.02], ["Sc", 16.28, 12.23, 4.09], ["Sc", 16.24, 16.31, -4.07], ["Sc", 16.29, 16.3, 0.01], ["Sc", 4.08, 0.01, 0.0], ["Sc", 4.08, 4.08, -4.07], ["Sc", 4.08, 4.07, 0.0], ["Sc", 4.08, 8.15, -8.17], ["Sc", 4.07, 8.15, -4.08], ["Sc", 4.08, 8.14, 0.0], ["Sc", 4.09, 8.19, 4.11], ["Sc", 4.07, 12.23, -8.16], ["Sc", 4.07, 12.23, -4.08], ["Sc", 4.02, 12.24, 0.02], ["Sc", 4.09, 12.18, 4.11], ["Sc", 4.08, 16.3, -4.08], ["Sc", 4.08, 16.31, 0.0], ["Sc", 8.15, 8.15, -12.24], ["Sc", 8.15, 4.08, -4.08], ["Sc", 8.14, 4.07, 0.0], ["Sc", 8.15, 8.15, -8.17], ["Sc", 8.16, 8.21, -4.07], ["Sc", 8.15, 8.15, 0.0], ["Sc", 8.16, 8.09, 4.07], ["Sc", 8.16, 12.28, -8.18], ["Sc", 8.16, 12.18, -4.06], ["Sc", 8.15, 12.24, 0.0], ["Sc", 8.15, 12.23, 4.08], ["Sc", 8.16, 16.3, -4.07], ["Sc", 8.14, 16.3, 0.0], ["Sc", 12.21, 0.01, 0.0], ["Sc", 12.21, 4.07, -4.08], ["Sc", 12.22, 4.08, 0.0], ["Sc", 12.21, 8.16, -8.16], ["Sc", 12.22, 8.16, -4.08], ["Sc", 12.22, 8.15, 0.01], ["Sc", 12.22, 8.15, 4.08], ["Sc", 12.23, 12.22, -8.17], ["Sc", 12.22, 12.22, -4.07], ["Sc", 12.22, 12.22, 0.01], ["Sc", 12.21, 12.23, 4.08], ["Sc", 12.27, 16.31, -4.06], ["Sc", 12.21, 16.3, 0.0]]}, "notes_on_the_results": {"doubts": ["In r²SCAN, PBEsol and LDA a higher range of η moves the value by over 20%."]}, "run_times": ["relaxations with the learned potential PET-MAD, and not DFT, 5 runs (57 to 214 atoms): 18 to 63 s each on 4 vCPUs (AMD EPYC).", "PBEsol relaxation, in VASP, 4 runs (208 to 214 atoms): 578 to 3,570 s each on 32 vCPUs (AMD EPYC, Intel Xeon).", "r²SCAN single point with optical matrix elements, in VASP, 6 runs (208 to 214 atoms): 1,644 to 2,415 s each on 32 vCPUs (AMD EPYC, Intel Xeon).", "PBEsol single point with optical matrix elements, in VASP, 6 runs (208 to 214 atoms): 1,026 to 2,054 s each on 32 vCPUs (AMD EPYC, Intel Xeon).", "LDA single point with optical matrix elements, in VASP, 6 runs (208 to 214 atoms): 900 to 1,498 s each on 32 vCPUs (AMD EPYC, Intel Xeon)."]}